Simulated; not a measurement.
{"formula": "Sn4GeS5", "space_group": "I4", "property": "band gap", "method": {"name": "HSE06, without phonons or spin–orbit coupling, but for the values that name the coupling", "program": "dft"}, "notes": ["HSE06's band edges were sought on its k-mesh, at points where the ground state's bands lie at or near their edges, and where its own levels pointed to a narrower gap. So a place that symmetry doesn't fix is usually taken from those bands, and is only rough.", "The change that spin–orbit coupling makes to the gap is from HSE06 made self-consistent with it.", "In our tests on 16 gaps under 4 eV, HSE06 with the coupling was 0.2 eV narrower than measured on average, and it can be 1 eV narrower in an ionic crystal.", "Coordinates of k are in the reciprocal axes of the conventional cell."], "values": {"band_gap_eV": 0.7, "gap_type": "indirect, but nearly direct", "valence_top_at": "zone-boundary point k = (0.5, 0, 0.5)", "conduction_bottom_at": "near k = (0.45, 0.03, 0.45)", "least_direct_gap_eV": 0.73, "least_direct_gap_at": "zone-boundary point k = (0.5, 0, 0.5)", "band_gap_with_spin_orbit_eV": 0.63, "least_direct_gap_with_spin_orbit_eV": 0.64}, "structure": {"cell": {"a": 9.12, "c": 5.817}, "sites": [["Sn", "8c", 0.1066, 0.2988, 0], ["Ge", "2a", 0, 0, 0.4872], ["S", "2a", 0, 0, 0.0646], ["S", "8c", 0.104, 0.2838, 0.5368]], "relaxed_in": "r²SCAN", "starting_structure": "a calculated one from the Alexandria database"}, "ground_state": {"method": "r²SCAN", "program": "dft", "energy_above_hull_meV_per_atom": 113, "band_gap_eV": 0.59, "band_gap_with_spin_orbit_eV": 0.5, "magnetic_order": "none"}, "notes_on_the_results": {"notes": ["At their nearest, the two edges' k-points lie 0.06 Å⁻¹ apart."], "on_the_method": {"known_error": "In our tests on 27 semiconductors to which it gave under 1 eV, HSE06 missed the measured gap by 0.2 eV on average."}}, "run_times": {"this_property": ["HSE06 single point with band energies, 2 runs (10 atoms): 20 s (3×3×3 k-mesh, bands at 3 k-points) and 46 s (81 k-points, bands at 6 k-points) on 16 vCPUs (AMD EPYC).", "HSE06+SOC single point with band energies (10 atoms, 3×3×3 k-mesh, bands at 3 k-points): 3.0 min on 16 vCPUs (AMD EPYC).", "Together these used 65 vCPU-minutes."]}}